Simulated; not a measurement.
{"formula": "ZnCr2Te4", "space_group": "Fd-3m", "property": "electric field gradients and quadrupole couplings", "method": {"name": "r²SCAN+rVV10", "program": "dft", "known_error": "In our tests on 74 crystals, none a known magnet or with a U, 83 quadrupole couplings lay typically 10% from the measured ones, but small ones can be far off, and in four salts with nearly degenerate d orbitals Fe's Mössbauer splittings were mostly 1.6 to 3 times too large."}, "notes": ["The gradients are for atoms at rest. Vzz is the tensor's principal value of largest size. A coupling is the size of eQVzz/h, for the isotope's tabulated quadrupole moment Q (Stone, IAEA, INDC(NDS)-0833, 2021).", "Spin–orbit coupling is left out, which can move the gradients at and beside Te. In our tests it moved some heavy elements' by next to nothing, and Bi's in Bi₂Se₃ by over half.", "The gradients are those of the magnetic state, whose order, uneven filling of the orbitals or slight distortion can give a site a gradient or an asymmetry that the structure's symmetry forbids. Where it makes a site's atoms differ, the largest is given. An NQR line leaves out the hyperfine field of that order, which would split it.", "The remaining notes are on the crystal's structure and ground state.", "r²SCAN+rVV10 can give a metal moments that are too large, or that the real one lacks, and can choose the wrong order."], "caution": "Some of these results are doubtful; see the notes after them.", "structure": {"origin_choice": 2, "cell": {"a": 11.343}, "sites": [["Zn", "8a", 0.125, 0.125, 0.125], ["Cr", "16d", 0.5, 0.5, 0.5], ["Te", "32e", 0.2592, 0.2592, 0.2592]], "relaxed_in": "r²SCAN+rVV10", "starting_structure": "a calculated one, made by putting other elements into a structure from the Materials Project or the Crystallography Open Database and relaxing it with the learned potential PET-OMat"}, "values": {"sites": {"Zn": {"Vzz_1e21_V_per_m2": 0.0}, "Cr": {"Vzz_1e21_V_per_m2": -1.11, "asymmetry": 0.0, "Vzz_axis": "along ⟨111⟩", "isotope": "53Cr", "quadrupole_coupling_size_MHz": 4.03, "highest_NQR_line_MHz": 2.01}, "Te": {"Vzz_1e21_V_per_m2": 11.3, "asymmetry": 0.0}}}, "ground_state": {"method": "r²SCAN+rVV10", "program": "dft", "energy_above_hull_meV_per_atom": 0, "magnetic_order": "ferromagnetic"}, "notes_on_the_results": {"notes": ["Among the atoms of Cr, Vzz lies along 4 different directions.", "By Löwdin's projections, Cr's d orbitals hold 4.83 electrons, and dxy + dx²−y² − (dxz + dyz)/2 − dz² is −0.03, with z along the axis of Vzz. These counts move charge from anions to cations, so they compare only between sites with like neighbours, and to about 0.03 electron. A positive imbalance makes Vzz more positive, but uneven p orbitals, which aren't counted, often outweigh it.", "At Te, a coarser mesh of k-points may change the gradient by up to a quarter, or by 0.04 × 10²¹ V/m² where it is small.", "The remaining notes are on the crystal's structure and ground state.", "The ground state's bands, in r²SCAN+rVV10, touch or overlap only slightly, and that functional can close a real gap.", "Spin–orbit coupling takes the ground state's density of states at the Fermi level from 0.02 to 0.11 per eV per atom."]}, "run_times": {"this_property": ["r²SCAN+rVV10 single point with electric field gradients, 2 runs (14 atoms, spin-polarised): 24 s (6×6×6 k-mesh) and 36 s (8×8×8 k-mesh) on 16 vCPUs (AMD EPYC).", "r²SCAN+rVV10 single point (14 atoms, 6×6×6 k-mesh, spin-polarised): 35 s on 16 vCPUs (AMD EPYC).", "Together these used 25 vCPU-minutes."]}}